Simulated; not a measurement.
{"material": "amorphous GeSiO₄ on Si", "family": "amorphous insulators on silicon, germanium and other cubic channels", "design": {"channel": "Si", "host": "Ge", "guest": "Si", "share": 0.5, "nitrogen": 0}, "what": "one periodic stack of amorphous GeSiO₄ and Si(001), with two interfaces", "formula": "Ge21O100Si109", "method": "A stack is periodic, with two abrupt interfaces on Si(001), and has no native oxide, interlayer, hydrogen or fixed charge. The insulator has just enough extra anions to take the electrons of the faces' cut bonds. The insulator was melted and quenched between the faces by the learned potential PET-MAD, with every mass set to 25 u, under restraints that keep the channel whole, its back bonds free of anions, the anions apart and the film unpolarised. Then r²SCAN relaxed it for up to about eight steps at one k-point, with the channel's inner planes held, and lined up the two sides by the potentials at their atoms. The insulator's edges are medians over 6 cells of the glass alone, which PET-MAD quenched and r²SCAN relaxed. They are from PBE0 with 1/ε∞ of exact exchange, in one snapshot of PET-MAD's zero-point and 300 K vibrations. The channel's edges are HSE06's at r²SCAN's lattice, with the valence edge raised as spin–orbit coupling raises r²SCAN's. The code is our DFT code, but for the channel's lattice and spin–orbit shift and the glass's ε∞, which are VASP's.", "check_against_measurements": {"summary": "This method failed its check, against internal photoemission from one group on 12 channels and photoemission from seven groups on silicon. Between channels, a change in the insulator's conduction edge over the channel's valence edge was 0.68 eV off (root mean square), where 0.5 was allowed and predicting no change gives 0.70. A change of insulator was 0.69 eV off for electrons, against 0.64, and 0.87 for holes, against 0.92. Without silica, both were about twice as far off as predicting no change. Against internal photoemission, the conduction edges of insulators other than silica lay 0.5 eV too low on silicon, on average, and 0.5 eV too high on germanium. Barriers for holes were 0.7 eV too high on average, and Al₂O₃'s and HfO₂'s on silicon 0.9 to 2.3 eV too high. Nine of the alloy channels weren't compared, SiGe among them. The channel's gap, which the barrier for electrons subtracts, is unchecked, as are the density, the permittivity and the bonds.", "properties": {}}, "caveats": ["The potential feels no long-range field, and it sets where the ions near the interface end up, and so the interface's dipole. Melting eight pairs again in r²SCAN moved their mean barriers by up to 0.7 eV, and the standard errors leave that out.", "A stack has a gap if r²SCAN gives it over 0.3 eV at its one k-point. The others are averaged in, and the mean is unsound if they are the majority.", "By our own rule, a cell is partly crystallised if its cations' strongest Bragg peak is over half a perfect crystal's. Glassy ones have 0.15 to 0.4 of it, and some lie between.", "The hybrid's gaps of these glasses can miss those of real films by about 2 eV either way. Silica's is 9.9 eV against a measured 8.9 (Afanas'ev and Stesmans, 2000)."], "against_photoemission": "This very pair wasn't compared. In the check's Si₀.₆Hf₀.₄O₂ on Si, the insulator's conduction edge over the channel's valence edge is 0.28 eV above one group's measured value, and the barrier for holes is 1.22 eV above one group's measured value. In the check's SiO₂ on Si, the insulator's conduction edge over the channel's valence edge is 0.11 eV below the median of 3 series of measurements (whose values span 0.2 eV), and the barrier for holes is 1.13 eV above the median of 5 series of measurements (whose values span 0.5 eV). This design may miss by another amount.", "this_stack": {"electron_barrier_ev": null, "hole_barrier_ev": null, "r2scan_gap_at_one_k_point_ev": 0.039}, "mean_of_all_stacks": {"electron_barrier_ev": null, "hole_barrier_ev": null, "percent_with_a_gap": 0.0}, "partly_crystallised": false, "strongest_bragg_peak_of_the_cations": 0.178, "mean_atom_of_the_channel_faces": {"bonds_to_insulator_anions": 2.312, "bonds_to_insulator_cations": 0.0, "bonds_along_the_face": 0.0, "share_with_under_four_bonds": 0.0}, "largest_force_left_ev_angstrom": 0.358, "quench_ps": 13.8, "structure_from_learned_potential": {"lattice_angstrom": [[10.88, 0.0, 0.0], [0.0, 10.88, 0.0], [0.0, 0.0, 32.79]], "sites_fractional": [["Si", 0.0038, 0.0932, 0.4453], ["Si", 0.2231, 0.2536, 0.4114], ["Si", 0.9958, 0.5117, 0.4237], ["Si", 0.3168, 0.7875, 0.4184], ["Si", 0.4467, 0.0482, 0.4318], ["Si", 0.694, 0.2055, 0.4195], ["Si", 0.5267, 0.5293, 0.4097], ["Si", 0.7304, 0.735, 0.4112], ["Si", 0.1103, 0.3921, 0.3738], ["Si", 0.3625, 0.1374, 0.3727], ["Si", 0.1542, 0.8583, 0.3748], ["Si", 0.381, 0.6373, 0.3696], ["Si", 0.6238, 0.3674, 0.3741], ["Si", 0.874, 0.1239, 0.383], ["Si", 0.6417, 0.8661, 0.3652], ["Si", 0.8804, 0.6263, 0.3744], ["Si", 0.993, 0.2505, 0.3351], ["Si", 0.2501, 0.0004, 0.3324], ["Si", 0.0059, 0.7521, 0.334], ["Si", 0.2492, 0.5037, 0.3326], ["Si", 0.4977, 0.251, 0.3316], ["Si", 0.7616, 0.0083, 0.3331], ["Si", 0.5034, 0.7544, 0.3281], ["Si", 0.7529, 0.4973, 0.3333], ["Si", 0.125, 0.125, 0.2903], ["Si", 0.375, 0.375, 0.2903], ["Si", 0.125, 0.625, 0.2903], ["Si", 0.375, 0.875, 0.2903], ["Si", 0.625, 0.125, 0.2903], ["Si", 0.875, 0.375, 0.2903], ["Si", 0.625, 0.625, 0.2903], ["Si", 0.875, 0.875, 0.2903], ["Si", 0.0, 0.0, 0.2488], ["Si", 0.25, 0.25, 0.2488], ["Si", 0.0, 0.5, 0.2488], ["Si", 0.25, 0.75, 0.2488], ["Si", 0.5, 0.0, 0.2488], ["Si", 0.75, 0.25, 0.2488], ["Si", 0.5, 0.5, 0.2488], ["Si", 0.75, 0.75, 0.2488], ["Si", 0.125, 0.375, 0.2074], ["Si", 0.375, 0.125, 0.2074], ["Si", 0.125, 0.875, 0.2074], ["Si", 0.375, 0.625, 0.2074], ["Si", 0.625, 0.375, 0.2074], ["Si", 0.875, 0.125, 0.2074], ["Si", 0.625, 0.875, 0.2074], ["Si", 0.875, 0.625, 0.2074], ["Si", 0.0, 0.25, 0.1659], ["Si", 0.25, 0.0, 0.1659], ["Si", 0.0, 0.75, 0.1659], ["Si", 0.25, 0.5, 0.1659], ["Si", 0.5, 0.25, 0.1659], ["Si", 0.75, 0.0, 0.1659], ["Si", 0.5, 0.75, 0.1659], ["Si", 0.75, 0.5, 0.1659], ["Si", 0.125, 0.125, 0.1244], ["Si", 0.375, 0.375, 0.1244], ["Si", 0.125, 0.625, 0.1244], ["Si", 0.375, 0.875, 0.1244], ["Si", 0.625, 0.125, 0.1244], ["Si", 0.875, 0.375, 0.1244], ["Si", 0.625, 0.625, 0.1244], ["Si", 0.875, 0.875, 0.1244], ["Si", 0.0019, 0.9973, 0.0843], ["Si", 0.2461, 0.2508, 0.083], ["Si", 0.0023, 0.5, 0.0811], ["Si", 0.2494, 0.7461, 0.0821], ["Si", 0.5075, 0.0012, 0.0822], ["Si", 0.7458, 0.2532, 0.0851], ["Si", 0.5023, 0.502, 0.081], ["Si", 0.7558, 0.7541, 0.0811], ["Si", 0.1147, 0.3611, 0.0379], ["Si", 0.3722, 0.1216, 0.0444], ["Si", 0.1123, 0.8618, 0.0423], ["Si", 0.3746, 0.6236, 0.0381], ["Si", 0.6254, 0.3709, 0.0401], ["Si", 0.8516, 0.1058, 0.0483], ["Si", 0.6918, 0.9417, 0.0472], ["Si", 0.8831, 0.6291, 0.0387], ["Si", 0.9541, 0.2434, 0.0009], ["Si", 0.2555, 0.9812, 0.0063], ["Si", 0.9592, 0.7899, 0.9853], ["Si", 0.2741, 0.4633, 0.9995], ["Si", 0.4809, 0.252, 0.0012], ["Si", 0.6976, 0.8841, 0.9807], ["Si", 0.4379, 0.762, 0.985], ["Si", 0.7748, 0.4748, 0.0002], ["O", 0.5562, 0.9187, 0.8006], ["O", 0.7163, 0.1336, 0.687], ["O", 0.296, 0.3272, 0.4464], ["O", 0.244, 0.5358, 0.8047], ["O", 0.1362, 0.1465, 0.4307], ["O", 0.7207, 0.5313, 0.958], ["O", 0.4905, 0.6302, 0.7977], ["O", 0.995, 0.1716, 0.9592], ["O", 0.9447, 0.2435, 0.7554], ["O", 0.2805, 0.223, 0.5497], ["O", 0.2495, 0.5136, 0.9531], ["Si", 0.7675, 0.59, 0.5689], ["Si", 0.8162, 0.0384, 0.7055], ["O", 0.9024, 0.532, 0.5783], ["O", 0.6237, 0.9378, 0.6019], ["Si", 0.4439, 0.2595, 0.6458], ["O", 0.0323, 0.1027, 0.6167], ["Si", 0.0831, 0.2588, 0.7371], ["O", 0.4584, 0.8417, 0.8743], ["O", 0.7851, 0.3363, 0.5327], ["O", 0.9795, 0.9392, 0.977], ["O", 0.8739, 0.7025, 0.8868], ["O", 0.7452, 0.6794, 0.8146], ["O", 0.3581, 0.8568, 0.7545], ["O", 0.8714, 0.9279, 0.5979], ["Si", 0.0535, 0.0369, 0.9494], ["O", 0.5606, 0.0654, 0.8777], ["Ge", 0.6408, 0.5192, 0.9128], ["O", 0.043, 0.983, 0.9028], ["O", 0.7699, 0.8046, 0.4526], ["O", 0.8092, 0.0349, 0.7557], ["O", 0.3064, 0.6876, 0.4534], ["Ge", 0.3706, 0.5491, 0.7731], ["Ge", 0.0708, 0.0617, 0.8576], ["O", 0.3653, 0.606, 0.8754], ["O", 0.418, 0.8985, 0.4265], ["O", 0.6157, 0.2148, 0.7586], ["O", 0.1658, 0.1506, 0.7577], ["O", 0.9446, 0.8001, 0.8179], ["O", 0.7282, 0.2658, 0.4618], ["Si", 0.3744, 0.4122, 0.4777], ["Ge", 0.5062, 0.4987, 0.6046], ["O", 0.2821, 0.502, 0.5011], ["O", 0.7491, 0.7207, 0.5942], ["O", 0.2695, 0.3696, 0.8882], ["O", 0.3063, 0.2777, 0.6282], ["O", 0.6569, 0.6924, 0.7348], ["O", 0.0769, 0.5996, 0.4524], ["O", 0.0599, 0.9717, 0.5475], ["Si", 0.0071, 0.7264, 0.7804], ["O", 0.6773, 0.4591, 0.7737], ["Si", 0.2118, 0.8903, 0.6524], ["Ge", 0.4064, 0.1744, 0.5196], ["O", 0.9461, 0.055, 0.8249], ["O", 0.7317, 0.4569, 0.8737], ["O", 0.5787, 0.7975, 0.9757], ["Ge", 0.6241, 0.1146, 0.9244], ["O", 0.5117, 0.145, 0.624], ["O", 0.0116, 0.3865, 0.5109], ["Ge", 0.5741, 0.1428, 0.7129], ["O", 0.1263, 0.3952, 0.7513], ["O", 0.8114, 0.7898, 0.9749], ["Si", 0.2535, 0.7681, 0.7359], ["Si", 0.0699, 0.1109, 0.6647], ["O", 0.1009, 0.2058, 0.8784], ["O", 0.9422, 0.1771, 0.4792], ["O", 0.7164, 0.2345, 0.9066], ["Si", 0.8223, 0.7659, 0.846], ["Ge", 0.7797, 0.7813, 0.7239], ["O", 0.1425, 0.7734, 0.7696], ["O", 0.7897, 0.2477, 0.8205], ["O", 0.631, 0.6299, 0.4218], ["O", 0.0969, 0.8703, 0.6211], ["O", 0.1816, 0.8058, 0.5013], ["Ge", 0.5626, 0.3457, 0.7821], ["Ge", 0.8707, 0.1467, 0.7897], ["O", 0.501, 0.441, 0.9226], ["Si", 0.458, 0.9591, 0.7658], ["O", 0.0285, 0.9608, 0.466], ["O", 0.464, 0.6448, 0.6209], ["Ge", 0.4087, 0.7739, 0.59], ["O", 0.0334, 0.709, 0.9523], ["O", 0.924, 0.7476, 0.7388], ["Si", 0.0144, 0.9671, 0.5943], ["Ge", 0.8107, 0.2824, 0.5835], ["O", 0.8929, 0.4242, 0.4437], ["Ge", 0.3479, 0.4864, 0.9114], ["O", 0.5358, 0.9914, 0.7251], ["O", 0.1946, 0.0305, 0.6702], ["O", 0.3637, 0.8876, 0.9918], ["O", 0.5918, 0.0918, 0.4279], ["O", 0.4756, 0.4889, 0.4531], ["O", 0.0788, 0.394, 0.8326], ["Ge", 0.6422, 0.6115, 0.7825], ["Si", 0.7436, 0.8667, 0.5829], ["O", 0.1969, 0.0206, 0.8272], ["Si", 0.1817, 0.3097, 0.8557], ["O", 0.9537, 0.0488, 0.6894], ["O", 0.2701, 0.2506, 0.821], ["O", 0.3153, 0.6322, 0.7318], ["O", 0.5522, 0.3181, 0.8349], ["Ge", 0.1903, 0.6394, 0.4912], ["O", 0.1956, 0.0415, 0.9648], ["O", 0.3413, 0.8631, 0.6312], ["O", 0.599, 0.6649, 0.8956], ["O", 0.4267, 0.4031, 0.7611], ["O", 0.3886, 0.0814, 0.7818], ["O", 0.7507, 0.6238, 0.5202], ["Si", 0.5877, 0.0798, 0.5875], ["Ge", 0.7942, 0.7698, 0.5033], ["Si", 0.2549, 0.1237, 0.7961], ["O", 0.7057, 0.996, 0.9473], ["O", 0.4598, 0.3176, 0.5039], ["O", 0.6555, 0.4999, 0.5836], ["O", 0.3862, 0.4364, 0.5753], ["O", 0.9478, 0.784, 0.5139], ["O", 0.1141, 0.6161, 0.5394], ["O", 0.522, 0.3873, 0.6433], ["Ge", 0.5805, 0.9243, 0.853], ["O", 0.1973, 0.8028, 0.6925], ["Ge", 0.6974, 0.3057, 0.8589], ["O", 0.7352, 0.8822, 0.8582], ["Si", 0.1127, 0.4755, 0.7929], ["O", 0.7131, 0.1485, 0.5782], ["O", 0.0865, 0.2423, 0.688], ["Ge", 0.0391, 0.481, 0.552], ["Si", 0.2742, 0.337, 0.5829], ["Si", 0.4559, 0.7088, 0.8953], ["O", 0.5244, 0.176, 0.9605], ["O", 0.3758, 0.3548, 0.9912], ["Si", 0.0575, 0.8821, 0.5073], ["O", 0.3838, 0.0867, 0.475], ["O", 0.0081, 0.5801, 0.7886], ["O", 0.7648, 0.8997, 0.6916], ["O", 0.4979, 0.0752, 0.5479], ["Ge", 0.8703, 0.3225, 0.4876], ["O", 0.3979, 0.7079, 0.941], ["O", 0.4478, 0.22, 0.6939], ["O", 0.7214, 0.8791, 0.5337], ["O", 0.1393, 0.3982, 0.5852], ["Ge", 0.0316, 0.6602, 0.8998], ["O", 0.8673, 0.3598, 0.9884]]}, "structure_after_r2scan": {"lattice_angstrom": [[10.88, 0.0, 0.0], [0.0, 10.88, 0.0], [0.0, 0.0, 32.79]], "sites_fractional": [["Si", 0.0001, 0.0954, 0.4432], ["Si", 0.2195, 0.2506, 0.411], ["Si", 0.9917, 0.5171, 0.4229], ["Si", 0.316, 0.7895, 0.4185], ["Si", 0.4459, 0.0499, 0.4303], ["Si", 0.6932, 0.2091, 0.4193], ["Si", 0.5231, 0.5286, 0.4092], ["Si", 0.7232, 0.7345, 0.4111], ["Si", 0.1068, 0.3925, 0.3745], ["Si", 0.3627, 0.1401, 0.3717], ["Si", 0.1512, 0.8626, 0.3757], ["Si", 0.3773, 0.6357, 0.3695], ["Si", 0.6234, 0.3696, 0.3737], ["Si", 0.8711, 0.1248, 0.382], ["Si", 0.6368, 0.8674, 0.3656], ["Si", 0.8764, 0.6306, 0.3735], ["Si", 0.9922, 0.2502, 0.3349], ["Si", 0.2504, 0.001, 0.3324], ["Si", 0.0057, 0.7539, 0.334], ["Si", 0.2468, 0.5017, 0.3327], ["Si", 0.499, 0.2522, 0.3313], ["Si", 0.7598, 0.0077, 0.3332], ["Si", 0.5007, 0.7527, 0.3283], ["Si", 0.7521, 0.4981, 0.3329], ["Si", 0.125, 0.125, 0.2903], ["Si", 0.375, 0.375, 0.2903], ["Si", 0.125, 0.625, 0.2903], ["Si", 0.375, 0.875, 0.2903], ["Si", 0.625, 0.125, 0.2903], ["Si", 0.875, 0.375, 0.2903], ["Si", 0.625, 0.625, 0.2903], ["Si", 0.875, 0.875, 0.2903], ["Si", 0.0, 0.0, 0.2488], ["Si", 0.25, 0.25, 0.2488], ["Si", 0.0, 0.5, 0.2488], ["Si", 0.25, 0.75, 0.2488], ["Si", 0.5, 0.0, 0.2488], ["Si", 0.75, 0.25, 0.2488], ["Si", 0.5, 0.5, 0.2488], ["Si", 0.75, 0.75, 0.2488], ["Si", 0.125, 0.375, 0.2074], ["Si", 0.375, 0.125, 0.2074], ["Si", 0.125, 0.875, 0.2074], ["Si", 0.375, 0.625, 0.2074], ["Si", 0.625, 0.375, 0.2074], ["Si", 0.875, 0.125, 0.2074], ["Si", 0.625, 0.875, 0.2074], ["Si", 0.875, 0.625, 0.2074], ["Si", 0.0, 0.25, 0.1659], ["Si", 0.25, 0.0, 0.1659], ["Si", 0.0, 0.75, 0.1659], ["Si", 0.25, 0.5, 0.1659], ["Si", 0.5, 0.25, 0.1659], ["Si", 0.75, 0.0, 0.1659], ["Si", 0.5, 0.75, 0.1659], ["Si", 0.75, 0.5, 0.1659], ["Si", 0.125, 0.125, 0.1244], ["Si", 0.375, 0.375, 0.1244], ["Si", 0.125, 0.625, 0.1244], ["Si", 0.375, 0.875, 0.1244], ["Si", 0.625, 0.125, 0.1244], ["Si", 0.875, 0.375, 0.1244], ["Si", 0.625, 0.625, 0.1244], ["Si", 0.875, 0.875, 0.1244], ["Si", 0.0014, 0.9974, 0.0847], ["Si", 0.2452, 0.2498, 0.0834], ["Si", 0.9991, 0.5007, 0.0807], ["Si", 0.2513, 0.7429, 0.0838], ["Si", 0.5069, 0.9992, 0.0824], ["Si", 0.745, 0.251, 0.0847], ["Si", 0.5013, 0.4987, 0.0806], ["Si", 0.7543, 0.7537, 0.0808], ["Si", 0.1038, 0.3518, 0.0393], ["Si", 0.3663, 0.1154, 0.0451], ["Si", 0.1202, 0.8634, 0.0456], ["Si", 0.3595, 0.6096, 0.0392], ["Si", 0.618, 0.3616, 0.039], ["Si", 0.8443, 0.0964, 0.0483], ["Si", 0.6849, 0.9354, 0.0445], ["Si", 0.8748, 0.6244, 0.0368], ["Si", 0.9464, 0.2317, 0.0021], ["Si", 0.2571, 0.9717, 0.0063], ["Si", 0.9336, 0.7695, 0.9836], ["Si", 0.2598, 0.4503, 0.0014], ["Si", 0.4693, 0.2418, 0.0005], ["Si", 0.671, 0.8568, 0.9791], ["Si", 0.4223, 0.7445, 0.9866], ["Si", 0.769, 0.4627, 0.0003], ["O", 0.5315, 0.8985, 0.7955], ["O", 0.6912, 0.1248, 0.6892], ["O", 0.2829, 0.3203, 0.4487], ["O", 0.2203, 0.5284, 0.8062], ["O", 0.136, 0.1347, 0.4264], ["O", 0.7165, 0.5192, 0.9578], ["O", 0.463, 0.6129, 0.7977], ["O", 0.9906, 0.1527, 0.9621], ["O", 0.9206, 0.2274, 0.7577], ["O", 0.2653, 0.2293, 0.5464], ["O", 0.2369, 0.5035, 0.955], ["Si", 0.7577, 0.5916, 0.5679], ["Si", 0.7901, 0.0253, 0.7059], ["O", 0.8944, 0.5376, 0.5776], ["O", 0.6106, 0.9403, 0.6005], ["Si", 0.4332, 0.262, 0.6442], ["O", 0.0189, 0.0985, 0.6181], ["Si", 0.0599, 0.2426, 0.7406], ["O", 0.4338, 0.8067, 0.8661], ["O", 0.7893, 0.3416, 0.5327], ["O", 0.9691, 0.9191, 0.9816], ["O", 0.8549, 0.697, 0.8845], ["O", 0.712, 0.6498, 0.8188], ["O", 0.3291, 0.837, 0.7515], ["O", 0.8556, 0.9331, 0.596], ["Si", 0.0425, 0.0149, 0.953], ["O", 0.5151, 0.0409, 0.8738], ["Ge", 0.626, 0.5024, 0.9151], ["O", 0.0223, 0.9638, 0.9062], ["O", 0.7647, 0.8056, 0.4519], ["O", 0.7861, 0.0205, 0.7567], ["O", 0.3091, 0.6961, 0.4555], ["Ge", 0.3439, 0.5327, 0.7734], ["Ge", 0.0427, 0.0448, 0.8611], ["O", 0.3491, 0.578, 0.8788], ["O", 0.4198, 0.8996, 0.4247], ["O", 0.5802, 0.1936, 0.7612], ["O", 0.138, 0.1309, 0.7608], ["O", 0.9079, 0.7841, 0.812], ["O", 0.7284, 0.2665, 0.462], ["Si", 0.3657, 0.41, 0.4775], ["Ge", 0.4952, 0.501, 0.6033], ["O", 0.2763, 0.5049, 0.4997], ["O", 0.7367, 0.7225, 0.5925], ["O", 0.2544, 0.3403, 0.8933], ["O", 0.2969, 0.2772, 0.6252], ["O", 0.6295, 0.6777, 0.7359], ["O", 0.0765, 0.6061, 0.4503], ["O", 0.0478, 0.9744, 0.5471], ["Si", 0.9765, 0.7045, 0.7766], ["O", 0.6472, 0.4405, 0.7732], ["Si", 0.19, 0.8789, 0.6521], ["Ge", 0.3928, 0.1745, 0.5183], ["O", 0.9165, 0.0406, 0.8287], ["O", 0.7137, 0.4288, 0.8777], ["O", 0.5702, 0.7476, 0.9847], ["Ge", 0.5806, 0.0851, 0.921], ["O", 0.5072, 0.1504, 0.6229], ["O", 0.0077, 0.4027, 0.5081], ["Ge", 0.5467, 0.1334, 0.7132], ["O", 0.1053, 0.3763, 0.7563], ["O", 0.7929, 0.7826, 0.9664], ["Si", 0.2256, 0.7462, 0.7334], ["Si", 0.0481, 0.1, 0.667], ["O", 0.0733, 0.1898, 0.8806], ["O", 0.952, 0.1926, 0.4755], ["O", 0.6917, 0.1891, 0.9035], ["Si", 0.7941, 0.7496, 0.8436], ["Ge", 0.7487, 0.7843, 0.7333], ["O", 0.1118, 0.7535, 0.7657], ["O", 0.7618, 0.2356, 0.8198], ["O", 0.6263, 0.6282, 0.4233], ["O", 0.0781, 0.8644, 0.6194], ["O", 0.1702, 0.812, 0.4991], ["Ge", 0.5344, 0.3288, 0.7841], ["Ge", 0.8453, 0.1302, 0.7917], ["O", 0.4891, 0.4204, 0.9261], ["Si", 0.4269, 0.9408, 0.7631], ["O", 0.0123, 0.9641, 0.4657], ["O", 0.4502, 0.646, 0.6197], ["Ge", 0.3903, 0.7742, 0.5895], ["O", 0.0161, 0.6969, 0.9501], ["O", 0.8919, 0.7127, 0.7355], ["Si", 1.0, 0.9666, 0.5938], ["Ge", 0.7879, 0.2797, 0.5828], ["O", 0.8837, 0.4355, 0.4429], ["Ge", 0.3345, 0.4597, 0.9148], ["O", 0.4966, 0.9834, 0.7218], ["O", 0.1688, 0.0141, 0.6733], ["O", 0.3734, 0.883, 0.9947], ["O", 0.591, 0.0949, 0.4268], ["O", 0.4658, 0.4804, 0.4505], ["O", 0.0647, 0.3845, 0.8381], ["Ge", 0.6149, 0.5942, 0.7819], ["Si", 0.7294, 0.8682, 0.5816], ["O", 0.1661, 0.0002, 0.8299], ["Si", 0.1614, 0.2906, 0.8597], ["O", 0.9266, 0.0421, 0.6892], ["O", 0.2447, 0.2288, 0.8242], ["O", 0.2872, 0.6097, 0.7309], ["O", 0.5268, 0.3029, 0.837], ["Ge", 0.186, 0.6445, 0.4904], ["O", 0.1887, 0.0168, 0.964], ["O", 0.3214, 0.8612, 0.6308], ["O", 0.5799, 0.6466, 0.898], ["O", 0.396, 0.3837, 0.7637], ["O", 0.3574, 0.0566, 0.7835], ["O", 0.7422, 0.6237, 0.519], ["Si", 0.5718, 0.0797, 0.5853], ["Ge", 0.7843, 0.7706, 0.5028], ["Si", 0.2265, 0.1021, 0.7992], ["O", 0.6362, 0.9498, 0.9417], ["O", 0.4533, 0.3161, 0.5036], ["O", 0.6448, 0.5015, 0.582], ["O", 0.3764, 0.4381, 0.5734], ["O", 0.9377, 0.785, 0.5139], ["O", 0.1119, 0.6225, 0.5391], ["O", 0.5096, 0.3906, 0.6421], ["Ge", 0.5498, 0.9029, 0.8484], ["O", 0.1761, 0.7801, 0.6889], ["Ge", 0.6718, 0.2828, 0.8606], ["O", 0.7059, 0.8677, 0.8535], ["Si", 0.0908, 0.4617, 0.7968], ["O", 0.6913, 0.1498, 0.5697], ["O", 0.068, 0.2291, 0.6914], ["Ge", 0.0313, 0.4895, 0.5512], ["Si", 0.2629, 0.3402, 0.5808], ["Si", 0.4361, 0.6888, 0.8953], ["O", 0.4991, 0.1643, 0.9584], ["O", 0.3614, 0.3427, 0.9909], ["Si", 0.0452, 0.8853, 0.5068], ["O", 0.3799, 0.0864, 0.4731], ["O", 0.9834, 0.5619, 0.7906], ["O", 0.7431, 0.8869, 0.693], ["O", 0.4715, 0.0702, 0.5487], ["Ge", 0.8694, 0.3307, 0.4863], ["O", 0.38, 0.715, 0.9401], ["O", 0.4312, 0.2217, 0.6921], ["O", 0.7083, 0.8795, 0.5322], ["O", 0.1285, 0.4026, 0.5841], ["Ge", 0.0135, 0.6581, 0.8974], ["O", 0.863, 0.349, 0.9873]]}, "definitions": "The barrier for holes is the channel's valence edge less the insulator's, and that for electrons is the insulator's conduction edge less the channel's. By our own rule, the glass's valence edge passes over one filled level for every 20 anions, which in oxides usually puts it 0.2 to 0.7 eV under the highest, and with nitrogen can put it further. Its conduction edge passes over up to as many empty levels that are spread over fewer than ten atoms.", "notes_on_the_results": {"why_null": "Most of this design's stacks have no gap, so charge can cross their interfaces and pin the line-up. The mean barriers are left null, as are those of each stack with no gap."}, "run_times": ["r²SCAN and HSE06 on the channel's crystal in our DFT code (8 atoms): 26 s on 16 vCPUs (Intel Xeon).", "melt, quench and vibrations of the glass with PET-MAD, 6 runs (114 atoms): 1,034 to 2,218 s each on 4 vCPUs (AMD EPYC, Intel Xeon).", "r²SCAN relaxation of the glass in our DFT code, 6 runs (114 atoms): 96 to 491 s each on 16 vCPUs (AMD EPYC).", "levels of the glass in our DFT code, once with HSE06 and twice with dielectric-dependent PBE0, 6 runs (114 atoms): 272 to 315 s each on 16 vCPUs (AMD EPYC).", "melt and quench of the insulator on the channel with PET-MAD, 10 runs (230 atoms): 519 to 1,600 s each on 16 vCPUs (AMD EPYC, Intel Xeon).", "r²SCAN relaxation of the stack in our DFT code, 10 runs (230 atoms): 78 to 550 s each on 16 vCPUs (AMD EPYC, Intel Xeon)."]}